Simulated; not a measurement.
{"formula": "Cu4Au4Ga", "space_group": "I4/mmm", "property": "plasma frequency and Fermi velocity", "method": {"name": "r²SCAN", "program": "The DFT code and BoltzTraP2 26.3.1", "known_error": "In our tests on 28 metals, its plasma frequencies missed the measured ones by 13% in the median and were mostly too high, most of all in the magnets Fe and FeSn, at 1.7 and 2.6 times the measured."}, "notes": ["BoltzTraP2 interpolated the bands from 7017 irreducible k-points. The sums over the Fermi surface are at 300 K, without spin–orbit coupling. The plasma frequency is Drude's, unscreened. All electrons are taken to have one mean free path λ, which isn't calculated. Correlations that make electrons heavier are left out."], "structure": {"cell": {"a": 8.681, "c": 3.518}, "sites": [["Cu", "8i", 0.3509, 0, 0], ["Au", "8h", 0.3354, 0.3354, 0], ["Ga", "2a", 0, 0, 0]], "relaxed_in": "r²SCAN", "starting_structure": "a calculated one from the Alexandria database"}, "values": {"plasma_frequency_eV": 7.36, "rms_fermi_velocity_1e5_m_per_s": 10.2, "resistivity_times_mean_free_path_1e-16_ohm_m2": 9.67, "lowest_plasma_frequency_eV": 7.23, "highest_plasma_frequency_eV": 7.6, "resistivity_times_mean_free_path_along_best_axis_1e-16_ohm_m2": 9.28, "resistivity_times_mean_free_path_along_worst_axis_1e-16_ohm_m2": 9.89}, "ground_state": {"method": "r²SCAN", "program": "dft", "energy_above_hull_meV_per_atom": 59, "magnetic_order": "none"}, "notes_on_the_results": {"notes": ["The plasma frequency is 7.23 eV in the ab plane and 7.60 along c, with a root mean square of 7.36. On their own k-mesh, these sums have 0.29 states per eV and atom at the Fermi level.", "The resistivity times λ is 9.89 × 10⁻¹⁶ Ω m² in the ab plane and 9.28 along c, with a harmonic mean of 9.67."]}, "run_times": {"this_property": ["r²SCAN single point with band energies (9 atoms, 375 k-points, bands at 78 k-points): 16 s on 4 vCPUs (AMD EPYC).", "r²SCAN single point with band energies, 18 runs (9 atoms, 375 k-points): from 9 s (bands at 159 k-points) to 26 s (bands at 1,002 k-points) on 16 vCPUs (AMD EPYC), summing to 5.3 min.", "BoltzTraP2, band interpolation and Boltzmann transport, 5 runs (9 atoms, 5 bands): from 11 s (383 irreducible k-points) to 57 s (2,615 irreducible k-points) on 4 vCPUs (AMD EPYC), summing to 1.9 min.", "BoltzTraP2, band interpolation and Boltzmann transport (9 atoms, 5 bands, 7,017 irreducible k-points): 3.6 min on 32 vCPUs (Intel Xeon).", "Together these used 3.5 vCPU-hours."]}}